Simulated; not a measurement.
{"formula": "VRhIr", "space_group": "Cmcm", "property": "plasma frequency and Fermi velocity", "method": {"name": "r²SCAN", "program": "The DFT code and BoltzTraP2 26.3.1", "known_error": "In our tests on 28 metals, its plasma frequencies missed the measured ones by 13% in the median and were mostly too high, most of all in the magnets Fe and FeSn, at 1.7 and 2.6 times the measured."}, "notes": ["BoltzTraP2 interpolated the bands from 2717 irreducible k-points. The sums over the Fermi surface are at 300 K, without spin–orbit coupling. The plasma frequency is Drude's, unscreened. All electrons are taken to have one mean free path λ, which isn't calculated. Correlations that make electrons heavier are left out."], "values": {"plasma_frequency_eV": 4.71, "rms_fermi_velocity_1e5_m_per_s": 4.06, "resistivity_times_mean_free_path_1e-16_ohm_m2": 9.78, "lowest_plasma_frequency_eV": 4.22, "highest_plasma_frequency_eV": 5.5, "resistivity_times_mean_free_path_along_best_axis_1e-16_ohm_m2": 7.11, "resistivity_times_mean_free_path_along_worst_axis_1e-16_ohm_m2": 12.5}, "structure": {"cell": {"a": 3.697, "b": 11.574, "c": 3.822}, "sites": [["V", "4c", 0, 0.0897, 0.25], ["Rh", "4c", 0, 0.7487, 0.25], ["Ir", "4c", 0, 0.4186, 0.25]], "relaxed_in": "r²SCAN", "starting_structure": "a calculated one from the Alexandria database"}, "ground_state": {"method": "r²SCAN", "program": "dft", "energy_above_hull_meV_per_atom": 65, "magnetic_order": "none"}, "notes_on_the_results": {"notes": ["The plasma frequency is 5.50 eV along c, 4.29 along a and 4.22 along b, with a root mean square of 4.71. On their own k-mesh, these sums have 0.70 states per eV and atom at the Fermi level.", "The resistivity times λ is 7.11 × 10⁻¹⁶ Ω m² along c, 11.6 along a and 12.5 along b, with a harmonic mean of 9.78."]}, "run_times": {"this_property": ["r²SCAN single point with band energies, 4 runs (6 atoms, 540 k-points): from 18 s (bands at 156 k-points) to 22 s (bands at 320 k-points) on 4 vCPUs (AMD EPYC), summing to 78 s.", "r²SCAN single point with band energies, 4 runs (6 atoms, 540 k-points): from 7 s (bands at 399 k-points) to 12 s (bands at 1,358 k-points) on 16 vCPUs (AMD EPYC), summing to 40 s.", "BoltzTraP2, band interpolation and Boltzmann transport, 4 runs (6 atoms, 8 bands): from 5 s (156 irreducible k-points) to 47 s (2,717 irreducible k-points) on 4 vCPUs (AMD EPYC), summing to 69 s.", "Together these used 20 vCPU-minutes."]}}